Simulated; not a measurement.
{"formula": "Li2TlPS4", "space_group": "I-42m", "property": "effective masses", "method": {"name": "r²SCAN without spin–orbit coupling or phonons, as the bare bands' conductivity masses, averaged over each edge's carriers at 300 K", "program": "The DFT code and BoltzTraP2 26.3.1", "known_error": "In our tests against HSE06 with spin–orbit coupling, r²SCAN's mean masses were 8% off for the electrons of 12 semiconductors and 13% off for the holes of nine, which were mostly too light."}, "notes": ["A carrier's mass is the harmonic mean over directions.", "The distance to the next band is the least at one k-point, among the states within 0.1 eV of the edge.", "Coordinates of k are in the reciprocal axes of the conventional cell.", "The remaining notes are on the crystal's structure and ground state.", "The gap in r²SCAN is typically 20 to 30% too narrow, by our tests."], "values": {"electron_mass_mₑ": 0.84, "electron_masses_by_direction_mₑ": {"in the ab plane": 0.77, "along c": 1.0}, "electron_density_of_states_mass_mₑ": 0.85, "effective_density_of_conduction_states_at_300_K_per_cm3": 2e+19, "conduction_bottom_at": "zone-boundary point k = (0, 0, 1)", "distance_to_the_next_conduction_band_eV": 0.91, "hole_mass_mₑ": 0.6, "hole_masses_by_direction_mₑ": {"in the ab plane": 0.45, "along c": 1.7}, "hole_density_of_states_mass_mₑ": 3.4, "effective_density_of_valence_states_at_300_K_per_cm3": 1.6e+20, "valence_top_at": "zone-boundary point k = (0.5, 0, 0.5)", "distance_to_the_next_valence_band_eV": 0.65}, "structure": {"cell": {"a": 6.539, "c": 8.142}, "sites": [["Li", "4d", 0, 0.5, 0.25], ["Tl", "2a", 0, 0, 0], ["P", "2b", 0, 0, 0.5], ["S", "8i", 0.1825, 0.1825, 0.3564]], "relaxed_in": "r²SCAN", "starting_structure": "a calculated one from the Alexandria database"}, "ground_state": {"method": "r²SCAN", "program": "dft", "energy_above_hull_meV_per_atom": 6, "magnetic_order": "none"}, "run_times": {"this_property": ["r²SCAN single point with band energies (8 atoms, 75 k-points, bands at 40 k-points): 7 s on 4 vCPUs (AMD EPYC).", "r²SCAN single point with band energies, 5 runs (8 atoms, 75 k-points): from 7 s (bands at 258 k-points) to 13 s (bands at 320 k-points) on 16 vCPUs (AMD EPYC), summing to 49 s.", "BoltzTraP2, band interpolation and Boltzmann transport (8 atoms, 2 bands, 721 irreducible k-points): 25 s on 4 vCPUs (AMD EPYC).", "Together these used 15 vCPU-minutes."]}}